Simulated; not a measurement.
{"subject": "3C-SiC with In on 6.25% of the C sites (3.0×10²¹ cm⁻³)", "series": ["Dopants on 6.25% of the C sites of 3C-SiC (3.0×10²¹ cm⁻³)", "In on C in 3C-SiC"], "host": {"name": "3C-SiC", "space_group": "F-43m", "conventional_vectors_ang": {"a": [4.357, 0.0, 0.0], "b": [0.0, 0.0, 4.357], "c": [0.0, -4.357, 0.0]}, "about": "Its lattice was relaxed beforehand in our DFT code, with r²SCAN.", "conduction_edge_at": "X", "valence_edge_at": "Γ"}, "cell": {"about": "One neutral dopant in a periodic cell with the undoped lattice, so the dopants form an ordered array, all of them substitutional, with no pairs, clusters or compensating defects. It doesn't show whether so much can be dissolved, or how much of it would be active in a real sample. In particular, one neutral dopant can't form a negative DX centre by taking another's electron.", "formula": "Si16C15In", "nearest_dopants_apart_ang": 7.5, "vectors_ang": [[-4.357, 4.357, 4.357], [4.357, -4.357, 4.357], [4.357, 4.357, -4.357]]}, "structure": {"method": "r²SCAN in VASP 6.6.1 (our patched build), on a k-mesh of 4×4×4, shifted off Γ, with our own optimiser. PBEsol first relaxed 6 starts with no symmetry in a cell of 64 atoms: the dopant on its site, with its neighbours moved out or in, with a bond broken in either of two ways, and shaken. r²SCAN then relaxed the lowest few there, each with the symmetry that it nearly had, and the best once more with no symmetry and a bond stretched. The lowest, and up to three others that might be lower at this concentration, were then relaxed in this cell. A form with less symmetry is taken only if it's lower by about 0.03 eV. In r²SCAN, a dopant whose valence differs from the replaced atom's began with a moment, and unless one is given lost it, or was lower without it. A hybrid's own relaxation, which wasn't run, might trap a carrier that this leaves free.", "site": "C site, beside 4 Si", "point_group": "-43m", "keeps_the_site's_symmetry": true, "dopant's_move_ang": 0.0, "bonds_ang": ["Si 2.288", "Si 2.288", "Si 2.288", "Si 2.288"], "the_replaced_atom's_bonds_ang": ["Si 1.887", "Si 1.887", "Si 1.887", "Si 1.887"], "atoms_near_the_dopant_ang": ["In 0.000 0.000 0.000", "Si -1.321 1.321 1.321", "Si -1.321 -1.321 -1.321", "Si 1.321 1.321 -1.321", "Si 1.321 -1.321 1.321", "C -0.007 -2.240 2.240", "C -0.007 2.240 -2.240", "C -2.240 -0.007 2.240", "C 2.240 2.240 0.007", "C 2.240 0.007 2.240", "C -2.240 2.240 -0.007", "C 0.007 2.240 2.240", "C 0.007 -2.240 -2.240", "C 2.240 -0.007 -2.240", "C 2.240 -2.240 -0.007", "C -2.240 0.007 -2.240", "C -2.240 -2.240 0.007", "Si -1.062 -1.062 3.273", "Si 3.273 1.062 1.062", "Si -1.062 3.273 -1.062", "Si 1.062 -3.273 -1.062", "Si 1.062 3.273 1.062", "Si 1.062 1.062 3.273", "Si 1.062 -1.062 -3.273", "Si -1.062 -3.273 1.062", "Si 3.273 -1.062 -1.062", "Si -1.062 1.062 -3.273", "Si -3.273 1.062 -1.062", "Si -3.273 -1.062 1.062"]}, "lattice_strain": {"method": "r²SCAN in VASP 6.6.1 (our patched build): the doped cell's stress, less the undoped cell's and corrected for the plane waves' cutoff and the forces left on its atoms, over the host's stiffness. This is the strain that would free the cell, to first order, averaged over the dopant's orientations. It includes the free carriers' own effect. The bands below are at the undoped lattice, and the gap's further change is the undoped host's under this strain, in r²SCAN.", "known_error": "Against measured lattices, for 17 dopants in Si, Ge, diamond, GaAs, GaSb and two oxides, the median error in the strain over the dopants' density was 0.25 Å³, or 9%, with every sign right, which passed our check. In those oxides, Nb's in SrTiO₃ was 1% too large, and Sn's in In₂O₃ 37% too small. It has no layered host.", "mean_linear_strain_percent": 2.255, "linear_strain_over_the_dopants'_density_ang3": 7.46, "gap's_further_change_eV": 0.044}, "bands": {"method": "Each method is a self-consistent run in VASP 6.6.1 (our patched build) on the structure above, with a Gaussian smearing of 0.08 eV and no spin–orbit coupling. Our own script unfolds its orbitals by projecting them on the host's Bloch states. A doped cell's band edge is where most of the weight of the host's edge state has gone, so the dopant's own states may lie in the gap beyond it. Where the dopant splits degenerate states, an edge or valley is the mean of those that fold onto one k-point of the cell. Changes are from the same cell with no dopant, and an edge's own shift is against the mean potential at the cores of the host's atoms beyond the dopant's neighbours. A share on an atom is that of the weight within all the atoms' spheres. Carriers count as free where over half of their orbital (or 35%, if that gives a whole number of them) lies on the host's few states nearest the edge, or nearly all on its nearest dozen, and the edge itself holds some. Two filled orbitals that share one such state evenly count as one. The plane waves reach 430 eV, with the PAW files C_GW, In_d_GW and Si_GW. Levels are from the doped cell's valence edge, and their ranges are over the k-points that were run. The dopant's own are the states with over a quarter of their weight on it, within the energies that were looked at. For these levels, an edge that isn't well defined is taken as the undoped cell's, aligned by the potential at the cores, or, in a cell with no free carriers or partly filled band, as its lowest empty level, if that is higher.", "known_error": "Which of a dopant's carriers are bound, and its own levels, weren't checked against measurements, and one dopant in a cell can't be a mixture of charge states. Mo on 6.25% of In₂O₃'s In sites has no free electrons here in HSE06, though measured Mo-doped films have 2 to 5×10²⁰ cm⁻³. In our tests on F in ZnO and Al in Si, a cutoff of 620 eV with finer grids moved the meta-GGAs' change of gap, Fermi level and mass by at most 1%. For Al in 54 atoms of Si, a finer k-mesh moved HSE06's by 3%, 1% and under 1%. The array's shape matters. For 147 dopants in two shapes of cell, scaled to one concentration, r²SCAN's change of gap differed by a median of 0.012 eV (28% of it), and for one in ten by over 0.04 eV, or more than its own size.", "HSE06, a screened hybrid": {"k_mesh": "3×3×3, through Γ", "spin": "It was started with a moment, and lost it.", "outcome": "It gives no free carriers to the host's bands. The Fermi level lies in a partly filled band of the dopant's own making.", "undoped_gap_eV": 2.223, "conduction_edge": {"note": "It isn't well defined, since the dopant spreads its weight over levels that lie well apart.", "split_between": [{"shift_eV": -0.618, "weight_percent": 26}, {"shift_eV": 0.335, "weight_percent": 63}]}, "valence_edge": {"note": "It isn't well defined, since the dopant spreads its weight over levels that lie well apart.", "split_between": [{"shift_eV": -0.568, "weight_percent": 68}, {"shift_eV": 2.147, "weight_percent": 23}]}, "impurity_bands_in_the_gap": [{"range_at_its_few_k_points_eV": [1.05, 2.15], "on_the_dopant_percent": 31, "on_its_neighbours_percent": 26, "can_hold_electrons": 6}], "dopant's_own_levels": [{"shell": "p", "range_at_its_few_k_points_eV": [1.52, 1.59], "on_the_dopant_percent": 31}], "energies_looked_at_eV": [-1.4, 5.7], "notes": ["It may also have a state with a moment, as another method does. Their energies weren't compared.", "Its k-mesh is too coarse to give a wide band's mean level or filling, and may part one such band into several entries."]}, "r²SCAN, a meta-GGA": {"k_mesh": "6×6×6, shifted off Γ", "spin": "It was started with a moment, and the array's moments are all parallel. An edge's level is the two spins' mean.", "outcome": "It gives no free carriers to the host's bands. The Fermi level lies in a partly filled band of the dopant's own making.", "moment_bohr_magnetons": {"cell": 0.34, "in_the_dopant's_sphere": 0.07, "in_its_neighbours'": 0.06}, "undoped_gap_eV": 1.72, "conduction_edge": {"note": "It isn't well defined, since the dopant spreads its weight over levels that lie well apart.", "split_in_the_minority_spin_between": [{"shift_eV": -0.598, "weight_percent": 26}, {"shift_eV": 0.348, "weight_percent": 63}]}, "valence_edge": {"note": "It isn't well defined, since the dopant spreads its weight over levels that lie well apart.", "split_in_the_majority_spin_between": [{"shift_eV": -0.566, "weight_percent": 67}, {"shift_eV": 1.867, "weight_percent": 24}]}, "valence_band_at_the_level_that_one_hole_for_each_dopant_would_reach": {"slope_over_the_undoped_band's": 0.99, "at_each_pair_of_k_points": [1.06, 1.04, 0.99, 0.94], "with_only_the_seven_nearest_put_down_to_the_array": 0.98, "with_the_array's_own_slowing": 0.9, "weight_kept_percent": 55, "on_the_dopant_percent": 0.7, "mostly_in_its_shell": "p", "on_the_replaced_atom_when_undoped_percent": 4.5}, "impurity_bands_in_the_gap": [{"spin": "majority", "mean_eV": 1.06, "range_eV": [0.85, 1.56], "filled_percent": 100, "on_the_dopant_percent": 31, "on_its_neighbours_percent": 26, "can_hold_electrons": 1}, {"spin": "minority", "mean_eV": 1.15, "range_eV": [0.94, 1.65], "filled_percent": 99, "on_the_dopant_percent": 30, "on_its_neighbours_percent": 27, "can_hold_electrons": 1}, {"spin": "majority", "mean_eV": 1.45, "range_eV": [1.02, 1.87], "filled_percent": 83, "on_the_dopant_percent": 31, "on_its_neighbours_percent": 24, "can_hold_electrons": 2}, {"spin": "minority", "mean_eV": 1.54, "range_eV": [1.11, 1.97], "filled_percent": 67, "on_the_dopant_percent": 31, "on_its_neighbours_percent": 24, "can_hold_electrons": 2}], "dopant's_own_levels": [{"shell": "p", "lies": "in the gap", "spin": "majority", "mean_eV": 1.32, "range_eV": [0.85, 1.77], "filled_percent": 89, "on_the_dopant_percent": 31}, {"shell": "p", "lies": "in the gap", "spin": "minority", "mean_eV": 1.41, "range_eV": [0.94, 1.88], "filled_percent": 79, "on_the_dopant_percent": 31}], "energies_looked_at_eV": [-1.4, 5.2]}, "TASK, a meta-GGA made for band gaps": {"k_mesh": "6×6×6, shifted off Γ", "spin": "It was started with a moment, and the array's moments are all parallel. An edge's level is the two spins' mean.", "outcome": "It gives no free carriers to the host's bands. The Fermi level lies in a partly filled band of the dopant's own making.", "undoped_gap_eV": 1.99, "conduction_edge": {"note": "It isn't well defined, since the dopant spreads its weight over levels that lie well apart.", "split_in_the_minority_spin_between": [{"shift_eV": -0.759, "weight_percent": 27}, {"shift_eV": 0.383, "weight_percent": 63}]}, "valence_edge": {"note": "It isn't well defined, since the dopant spreads its weight over levels that lie well apart.", "split_in_the_majority_spin_between": [{"shift_eV": -0.59, "weight_percent": 67}, {"shift_eV": 1.988, "weight_percent": 24}]}, "valence_band_at_the_level_that_one_hole_for_each_dopant_would_reach": {"slope_over_the_undoped_band's": 0.99, "at_each_pair_of_k_points": [1.06, 1.04, 0.99, 0.94], "with_only_the_seven_nearest_put_down_to_the_array": 0.98, "with_the_array's_own_slowing": 0.9, "weight_kept_percent": 56, "on_the_dopant_percent": 0.7, "mostly_in_its_shell": "p", "on_the_replaced_atom_when_undoped_percent": 4.5}, "impurity_bands_in_the_gap": [{"spin": "majority", "mean_eV": 1.15, "range_eV": [0.92, 1.67], "filled_percent": 100, "on_the_dopant_percent": 31, "on_its_neighbours_percent": 26, "can_hold_electrons": 1}, {"spin": "minority", "mean_eV": 1.3, "range_eV": [1.08, 1.83], "filled_percent": 99, "on_the_dopant_percent": 30, "on_its_neighbours_percent": 26, "can_hold_electrons": 1}, {"spin": "majority", "mean_eV": 1.55, "range_eV": [1.09, 1.99], "filled_percent": 88, "on_the_dopant_percent": 32, "on_its_neighbours_percent": 24, "can_hold_electrons": 2}, {"spin": "minority", "mean_eV": 1.73, "range_eV": [1.27, 2.17], "filled_percent": 62, "on_the_dopant_percent": 32, "on_its_neighbours_percent": 24, "can_hold_electrons": 2}], "dopant's_own_levels": [{"shell": "p", "lies": "in the gap", "spin": "majority", "mean_eV": 1.41, "range_eV": [0.92, 1.89], "filled_percent": 92, "on_the_dopant_percent": 32}, {"shell": "p", "lies": "in the gap", "spin": "minority", "mean_eV": 1.59, "range_eV": [1.08, 2.07], "filled_percent": 75, "on_the_dopant_percent": 32}], "energies_looked_at_eV": [-1.4, 5.5]}, "LAK, a meta-GGA made for gaps and bonding": {"k_mesh": "6×6×6, shifted off Γ", "spin": "It was started with a moment, and the array's moments are all parallel. An edge's level is the two spins' mean.", "outcome": "It gives no free carriers to the host's bands. The Fermi level lies in a partly filled band of the dopant's own making.", "moment_bohr_magnetons": {"cell": 1.0, "in_the_dopant's_sphere": 0.31, "in_its_neighbours'": 0.16}, "undoped_gap_eV": 2.134, "conduction_edge": {"note": "It isn't well defined, since the dopant spreads its weight over levels that lie well apart.", "split_in_the_minority_spin_between": [{"shift_eV": -0.818, "weight_percent": 26}, {"shift_eV": 0.329, "weight_percent": 63}]}, "valence_edge": {"note": "It isn't well defined, since the dopant spreads its weight over levels that lie well apart.", "split_in_the_majority_spin_between": [{"shift_eV": -0.581, "weight_percent": 66}, {"shift_eV": 1.834, "weight_percent": 25}]}, "valence_band_at_the_level_that_one_hole_for_each_dopant_would_reach": {"slope_over_the_undoped_band's": 0.99, "at_each_pair_of_k_points": [1.05, 1.03, 0.98, 0.93], "with_only_the_seven_nearest_put_down_to_the_array": 0.97, "with_the_array's_own_slowing": 0.89, "weight_kept_percent": 56, "on_the_dopant_percent": 0.7, "mostly_in_its_shell": "p", "on_the_replaced_atom_when_undoped_percent": 4.5}, "impurity_bands_in_the_gap": [{"spin": "majority", "mean_eV": 1.07, "range_eV": [0.86, 1.54], "filled_percent": 100, "on_the_dopant_percent": 32, "on_its_neighbours_percent": 27, "can_hold_electrons": 1}, {"spin": "minority", "mean_eV": 1.39, "range_eV": [1.18, 1.88], "filled_percent": 99, "on_the_dopant_percent": 30, "on_its_neighbours_percent": 28, "can_hold_electrons": 1}, {"spin": "majority", "mean_eV": 1.44, "range_eV": [1.02, 1.83], "filled_percent": 99, "on_the_dopant_percent": 32, "on_its_neighbours_percent": 24, "can_hold_electrons": 2}, {"spin": "minority", "mean_eV": 1.8, "range_eV": [1.37, 2.22], "filled_percent": 50, "on_the_dopant_percent": 31, "on_its_neighbours_percent": 26, "can_hold_electrons": 2}], "dopant's_own_levels": [{"shell": "p", "lies": "in the gap", "spin": "majority", "mean_eV": 1.31, "range_eV": [0.86, 1.74], "filled_percent": 100, "on_the_dopant_percent": 32}, {"shell": "p", "lies": "in the gap", "spin": "minority", "mean_eV": 1.67, "range_eV": [1.18, 2.12], "filled_percent": 66, "on_the_dopant_percent": 31}], "energies_looked_at_eV": [-1.4, 5.6]}}, "run_times": ["PBEsol relaxation of a doped cell in VASP, 6 runs (64 atoms): 135 to 499 s each on 8 vCPUs (AMD EPYC).", "r²SCAN relaxation of a doped cell in VASP (64 atoms): 1,310 s on 16 vCPUs (AMD EPYC).", "r²SCAN relaxation of a doped cell in VASP (64 atoms): 2,197 s on 32 vCPUs (AMD EPYC).", "r²SCAN relaxation of a doped cell in VASP, 2 runs (32 atoms): 304 to 661 s each on 8 vCPUs (AMD EPYC).", "r²SCAN bands of the doped cell in VASP, 2 runs (32 atoms): 348 to 409 s each on 16 vCPUs (AMD EPYC).", "r²SCAN stress of the doped cell in VASP (32 atoms): 1,132 s on 8 vCPUs (AMD EPYC).", "r²SCAN stress of the undoped cell in VASP (32 atoms): 257 s on 8 vCPUs (AMD EPYC).", "r²SCAN bands of the undoped cell in VASP (32 atoms): 276 s on 8 vCPUs (AMD EPYC).", "TASK bands of the doped cell in VASP (32 atoms): 379 s on 16 vCPUs (AMD EPYC).", "TASK bands of the undoped cell in VASP (32 atoms): 304 s on 8 vCPUs (AMD EPYC).", "LAK bands of the doped cell in VASP (32 atoms): 506 s on 16 vCPUs (AMD EPYC).", "LAK bands of the undoped cell in VASP (32 atoms): 337 s on 8 vCPUs (AMD EPYC).", "HSE06 bands of the doped cell in VASP (32 atoms): 2,117 s on 32 vCPUs (Intel Xeon).", "HSE06 bands of the undoped cell in VASP (32 atoms): 798 s on 32 vCPUs (AMD EPYC)."]}